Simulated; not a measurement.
{"formula": "CoMn3O8", "space_group": "R-3m", "property": "orbital make-up of the electronic states", "method": {"name": "r²SCAN+U+rVV10 (U = 2.3 eV on Co and 1.7 eV on Mn), with Löwdin's projections of the states", "program": "our DFT code", "known_error": "In our tests on eleven compounds of Cr to Ni, VASP's U, which acts on other orbitals than our DFT code's, gave the d states 1 to 9 points more of the valence edge, in one made the lowest empty state another band's, and moved the d states' centre up by up to 0.4 eV and the anion's p down by up to 0.6 in the five where those were compared, while another choice of orbitals often changes a share by 10 to 60% of itself."}, "notes": ["Our DFT code projects the states on free atoms' orbitals, made orthogonal by Löwdin's method, and our own script averages over energy, so counts and shares are approximate.", "A shell's centre is the mean energy of the middle 80% of its filled states, over all its element's atoms, and its marks are the means around their 10% and 90% points. Its count includes its share of the bonds, so a formally empty shell has one too.", "What a shell has below the lowest energy that is counted, as in the 2s bands of N, O and F, is left out, so its count can be short.", "Energies are from the valence-band top, and states are counted down to −12 eV. A shell may have gaps between its marks, so its centre is a mean and needn't be a level. Weight in a distant band can pull a mark far out, and the centre too.", "The U lowers the filled states of the shell that it acts on and raises the empty ones, so these figures depend on its size.", "The shares of the highest filled and the lowest empty state are means over any states that are degenerate with them. Those within 0.3 eV can differ, since a flatter band nearby can outweigh that state.", "The rest of the states lies in shells that aren't named, such as most elements' outer s, or in no orbital, as between the atoms. Most metals' empty p shells aren't projected on, so their neighbours' counts and shares take in part of that weight.", "The remaining notes are on the crystal's structure and ground state.", "In our tests on oxides, the gap in r²SCAN with a U missed measured ones by 0.5 eV on average, and was about as often too wide as too narrow.", "r²SCAN+U+rVV10 can choose the wrong magnetic order, or give one to a crystal that really has none."], "caution": "The crystal's structure or ground state is in some doubt; see the notes after the results.", "structure": {"cell": {"a": 5.702, "c": 13.215}, "sites": [["Co", "3a", 0, 0, 0], ["Mn", "9e", 0.5, 0, 0], ["O", "6c", 0, 0, 0.2617], ["O", "18h", 0.1654, 0.8346, 0.0713]], "relaxed_in": "r²SCAN+U+rVV10 (U = 2.3 eV on Co and 1.7 eV on Mn)", "starting_structure": "a calculated one from the Alexandria database"}, "values": {"filled_shells": {"Co 3d": {"electrons_per_atom": 6.9, "centre_eV": -3.63, "lower_mark_eV": -5.8, "upper_mark_eV": -1.0}, "Mn 3d": {"electrons_per_atom": 4.8, "centre_eV": -3.8, "lower_mark_eV": -6.0, "upper_mark_eV": -1.3}, "O 2p": {"electrons_per_atom": 4.8, "centre_eV": -2.86, "lower_mark_eV": -5.4, "upper_mark_eV": -0.6}}, "shares_within_0.3_eV_of_the_valence_band_top_percent": {"O 2p": 85, "Mn 3d": 10, "Co 3d": 2, "the rest": 2}, "shares_within_0.3_eV_of_the_conduction_band_bottom_percent": {"O 2p": 48, "Co 3d": 42, "Mn 3d": 4, "the rest": 5}, "shares_of_the_highest_filled_state_percent": {"O 2p": 95, "Mn 3d": 3, "Co 3d": 1, "the rest": 1}, "shares_of_the_lowest_empty_state_percent": {"Co 3d": 45, "O 2p": 44, "Mn 3d": 4, "the rest": 6}, "other_spins_edge_below_the_valence_band_top_eV": 0.12, "other_spins_edge_above_the_conduction_band_bottom_eV": 0.32, "top_and_bottom_have_opposite_spins": false}, "ground_state": {"method": "r²SCAN+U+rVV10", "program": "our DFT code", "energy_above_hull_meV_per_atom": 110, "magnetic_order": "ferromagnetic", "kind_of_order_is_decided_in_this_method": false}, "notes_on_the_results": {"notes": ["The remaining notes are on the crystal's structure and ground state.", "Another structure of this formula, one from the Materials Project in space group P6_3mc, lies 9 meV per atom below the crystal.", "The magnetic order is undecided, since the lowest states are too close to rank with confidence.", "The gap depends on the order: in r²SCAN+U+rVV10 and on the same k-points, another state, with opposed spins and no net moment, has a gap that is 0.27 eV wider.", "The electrons with a U may settle in several states, and this is the lowest that a search found in this cell."]}, "run_times": {"this_property": ["Our DFT code, r²SCAN+U+rVV10 single point with density of states (12 atoms, 6×6×6 k-mesh, 12×12×12 k-mesh for the density of states, spin-polarised): 38 s on 16 vCPUs (AMD EPYC)."]}}